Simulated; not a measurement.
{"subject": "CdTe with N on 1.56% of the Te sites (2.3×10²⁰ cm⁻³)", "series": ["Dopants on 1.56% of the Te sites of CdTe (2.3×10²⁰ cm⁻³)", "N on Te in CdTe"], "host": {"name": "CdTe", "space_group": "F-43m", "conventional_vectors_ang": {"a": [6.517, 0.0, 0.0], "b": [0.0, 6.517, 0.0], "c": [0.0, 0.0, 6.517]}, "about": "Its lattice was relaxed beforehand in our DFT code, with r²SCAN+rVV10.", "conduction_edge_at": "Γ", "valence_edge_at": "Γ"}, "cell": {"about": "One neutral dopant in a periodic cell with the undoped lattice, so the dopants form an ordered array, all of them substitutional, with no pairs, clusters or compensating defects. It doesn't show whether so much can be dissolved, or how much of it would be active in a real sample. In particular, one neutral dopant can't form a negative DX centre by taking another's electron.", "formula": "Cd64Te63N", "nearest_dopants_apart_ang": 18.4, "vectors_ang": [[0.0, 13.034, 13.034], [13.034, 0.0, 13.034], [13.034, 13.034, 0.0]]}, "structure": {"method": "r²SCAN in VASP 6.6.1 (our patched build), on a k-mesh of 3×3×3, through Γ, with our own optimiser. PBEsol first relaxed 6 starts with no symmetry in a cell of 64 atoms: the dopant on its site, with its neighbours moved out or in, with a bond broken in either of two ways, and shaken. r²SCAN then relaxed the lowest few there, each with the symmetry that it nearly had, and the best once more with no symmetry and a bond stretched. The lowest, and up to three others that might be lower at this concentration, were then relaxed in this cell. A form with less symmetry is taken only if it's lower by about 0.03 eV. In r²SCAN, a dopant whose valence differs from the replaced atom's began with a moment, and unless one is given lost it, or was lower without it. A hybrid's own relaxation, which wasn't run, might trap a carrier that this leaves free.", "site": "Te site, beside 4 Cd", "point_group": "-43m", "keeps_the_site's_symmetry": true, "dopant's_move_ang": 0.0, "bonds_ang": ["Cd 2.184", "Cd 2.184", "Cd 2.184", "Cd 2.184"], "the_replaced_atom's_bonds_ang": ["Cd 2.822", "Cd 2.822", "Cd 2.822", "Cd 2.822"], "atoms_near_the_dopant_ang": ["N 0.000 0.000 0.000", "Cd -1.261 1.261 1.261", "Cd 1.261 -1.261 1.261", "Cd -1.261 -1.261 -1.261", "Cd 1.261 1.261 -1.261"]}, "lattice_strain": {"method": "r²SCAN in VASP 6.6.1 (our patched build): the doped cell's stress, less the undoped cell's and corrected for the plane waves' cutoff and the forces left on its atoms, over the host's stiffness. This is the strain that would free the cell, to first order, averaged over the dopant's orientations. It includes the free carriers' own effect. The bands below are at the undoped lattice, and the gap's further change is the undoped host's under this strain, in r²SCAN.", "known_error": "Against measured lattices, for 17 dopants in Si, Ge, diamond, GaAs, GaSb and two oxides, the median error in the strain over the dopants' density was 0.25 Å³, or 9%, with every sign right, which passed our check. In those oxides, Nb's in SrTiO₃ was 1% too large, and Sn's in In₂O₃ 37% too small. It has no layered host.", "mean_linear_strain_percent": -0.402, "linear_strain_over_the_dopants'_density_ang3": -17.78, "gap's_further_change_eV": 0.039}, "bands": {"method": "Each method is a self-consistent run in VASP 6.6.1 (our patched build) on the structure above, with a Gaussian smearing of 0.08 eV and no spin–orbit coupling. Our own script unfolds its orbitals by projecting them on the host's Bloch states. A doped cell's band edge is where most of the weight of the host's edge state has gone, so the dopant's own states may lie in the gap beyond it. Where the dopant splits degenerate states, an edge or valley is the mean of those that fold onto one k-point of the cell. Changes are from the same cell with no dopant, and an edge's own shift is against the mean potential at the cores of the host's atoms beyond the dopant's neighbours. A share on an atom is that of the weight within all the atoms' spheres. Carriers count as free where over half of their orbital (or 35%, if that gives a whole number of them) lies on the host's few states nearest the edge, or nearly all on its nearest dozen, and the edge itself holds some. Two filled orbitals that share one such state evenly count as one. The plane waves reach 430 eV, with the PAW files Cd_GW, N_GW and Te_GW. The undoped host's Fermi surface for that many carriers comes from fine k-meshes of its primitive cell, in the same method, at 0 K, and gives the rigid bands' values. The unfolded band's shift and slope at 4 pairs of k-points then give the values with the dopant, and those with the same carriers in a uniform background in its place. Those points lie away from the array's Bragg planes, on HSE06's surface for the nearest of 0.5, 1, 2 or 3 carriers in the cell. An ordered array also slows an orbital just by mixing in the host's states that it folds nearby, as a random alloy wouldn't. So the slope is divided by that which the same mixture of up to 14 of the nearest would have in the rigid bands. The Fermi level and the edges keep the array's repulsion between those states, except among nearly level ones, whose mean is taken. The optical mass is ne²/ε₀ωp², with ωp unscreened, so a measured plasma edge lies lower by about √ε∞. It has no enhancement by phonons. None of these functionals has the carriers' dynamical screening, which narrows a real doped crystal's gap, and only the hybrid has part of their exchange. The absorption edge is the lowest vertical transition that the carriers don't block, whether or not it's allowed, with no excitons or band tails. The band that holds no carriers is taken to shift as its edge does. The array folds host states near the valence edge onto each other, and the dopant's self-consistent potential mixes them. The scattering potential is the root-mean-square matrix element between those that first become nearly level, about 0.12 eV from the edge and 0.42 Å⁻¹ apart, times the cell's volume. Where a second band is nearly level at the same wavevector, the mean includes the element with it too, which may be zero by symmetry. In the Born approximation the rate of scattering between them goes as its square. It isn't a mobility, and says nothing of scattering between other states. It's left out where the dopant mixes them strongly with further levels.", "known_error": "The masses missed our check against measured plasma energies: for 10 pairs of host and dopant, HSE06's median error was 32%, and the meta-GGAs' 19 to 34%. In HSE06, Mo in In₂O₃ got no mass, and counts as a miss. P in Ge was within 1%, Sn in In₂O₃ about 10% too light, C in GaAs 45% too heavy, and Nb in SrTiO₃ 65% too light. Two labs' masses for Al in ZnO themselves differ by a factor of 1.8. The rise of the absorption edge, or of the Fermi level over the valence edge, missed our check: for 10 donors in oxides and GaN, HSE06's was always above the measured one, by a median of 0.24 eV, or 82%, and the meta-GGAs' by 0.23 to 0.29 eV. It had the right order in 39 of the 41 pairs of one lab's samples that differ by over 0.05 eV. The gap's narrowing by carriers missed our check: for Si in β-Ga₂O₃ and Zn in GaAs, HSE06 gave only about 12% of that inferred from measurements, and the meta-GGAs about 5%. In our tests on F in ZnO and Al in Si, a cutoff of 620 eV with finer grids moved the meta-GGAs' change of gap, Fermi level and mass by at most 1%. For Al in 54 atoms of Si, a finer k-mesh moved HSE06's by 3%, 1% and under 1%. The array's shape matters. For 147 dopants in two shapes of cell, scaled to one concentration, r²SCAN's change of gap differed by a median of 0.012 eV (28% of it), and for one in ten by over 0.04 eV, or more than its own size. Between two shapes of cell, for 120 donors and acceptors in r²SCAN, the dopant's effect on the Fermi level differed by a median of 0.006 eV (2% of its depth), and for one in ten by over 0.04 eV (9%). Its effect on the mass differed by under 4% of the mass for nine in ten. ", "r²SCAN, a meta-GGA": {"k_mesh": "3×3×3, through Γ", "spin": "It was run without spin.", "outcome": "Each dopant gives 1 free hole to the host's valence band, or 2.3×10²⁰ cm⁻³.", "undoped_gap_eV": 1.211, "gap_change_eV": -0.124, "conduction_edge": {"shift_eV": -0.123, "weight_kept_percent": 90, "on_the_dopant_percent": 1.9, "split_between": [{"shift_eV": -0.123, "weight_percent": 89}, {"shift_eV": 0.7, "weight_percent": 9}]}, "valence_edge": {"shift_eV": 0.001, "weight_kept_percent": 97, "on_the_dopant_percent": 1.2}, "free_holes": {"with_the_dopant": {"fermi_level_below_the_valence_edge_eV": 0.074, "fermi_level_below_the_conduction_edge_eV": 1.162, "absorption_edge's_rise_eV": 0.02, "optical_mass_in_electron_masses": 0.613, "unscreened_plasma_energy_eV": 0.713}, "undoped_in_a_uniform_background": {"gap_change_eV": 0.007, "fermi_level_below_the_valence_edge_eV": 0.081, "absorption_edge's_rise_eV": 0.157, "optical_mass_in_electron_masses": 0.588, "unscreened_plasma_energy_eV": 0.728}, "undoped_with_rigid_bands": {"fermi_level_below_the_valence_edge_eV": 0.081, "absorption_edge's_rise_eV": 0.15, "optical_mass_in_electron_masses": 0.586, "unscreened_plasma_energy_eV": 0.729, "states_at_the_fermi_level_per_eV_cm3": 4.3e+21}, "rigid_bands'_change_with_spin_orbit_coupling": {"fermi_level's_depth_eV": 0.075, "optical_mass_percent": 3}}, "band_at_the_fermi_surface": {"slope_over_the_undoped_band's": 0.96, "at_each_pair_of_k_points": [0.94, 0.96, 0.96, 0.96], "with_only_the_seven_nearest_put_down_to_the_array": 0.95, "with_the_array's_own_slowing": 0.95, "weight_kept_percent": 97, "on_the_dopant_percent": 1.2, "mostly_in_its_shell": "p", "on_the_replaced_atom_when_undoped_percent": 1.3}, "scattering_potential_for_holes_eV_ang3": 9.0}, "TASK, a meta-GGA made for band gaps": {"k_mesh": "3×3×3, through Γ", "spin": "It was run without spin.", "outcome": "Each dopant gives 1 free hole to the host's valence band, or 2.3×10²⁰ cm⁻³.", "undoped_gap_eV": 1.994, "gap_change_eV": -0.152, "conduction_edge": {"shift_eV": -0.148, "weight_kept_percent": 86, "on_the_dopant_percent": 2.3, "split_between": [{"shift_eV": -0.148, "weight_percent": 85}, {"shift_eV": 0.589, "weight_percent": 12}]}, "valence_edge": {"shift_eV": 0.004, "weight_kept_percent": 97, "on_the_dopant_percent": 1.5}, "free_holes": {"with_the_dopant": {"fermi_level_below_the_valence_edge_eV": 0.075, "fermi_level_below_the_conduction_edge_eV": 1.917, "optical_mass_in_electron_masses": 0.62, "unscreened_plasma_energy_eV": 0.709}, "undoped_in_a_uniform_background": {"gap_change_eV": 0.008, "fermi_level_below_the_valence_edge_eV": 0.081, "absorption_edge's_rise_eV": 0.153, "optical_mass_in_electron_masses": 0.593, "unscreened_plasma_energy_eV": 0.725}, "undoped_with_rigid_bands": {"fermi_level_below_the_valence_edge_eV": 0.081, "absorption_edge's_rise_eV": 0.145, "optical_mass_in_electron_masses": 0.592, "unscreened_plasma_energy_eV": 0.725, "states_at_the_fermi_level_per_eV_cm3": 4.3e+21}}, "band_at_the_fermi_surface": {"slope_over_the_undoped_band's": 0.96, "at_each_pair_of_k_points": [0.94, 0.96, 0.96, 0.96], "with_only_the_seven_nearest_put_down_to_the_array": 0.95, "with_the_array's_own_slowing": 0.95, "weight_kept_percent": 96, "on_the_dopant_percent": 1.5, "mostly_in_its_shell": "p", "on_the_replaced_atom_when_undoped_percent": 1.3}, "scattering_potential_for_holes_eV_ang3": 12.0}, "LAK, a meta-GGA made for gaps and bonding": {"k_mesh": "3×3×3, through Γ", "spin": "It was run without spin.", "outcome": "Each dopant gives 1 free hole to the host's valence band, or 2.3×10²⁰ cm⁻³.", "undoped_gap_eV": 1.411, "gap_change_eV": -0.136, "conduction_edge": {"shift_eV": -0.133, "weight_kept_percent": 88, "on_the_dopant_percent": 2.0, "split_between": [{"shift_eV": -0.133, "weight_percent": 88}, {"shift_eV": 0.644, "weight_percent": 10}]}, "valence_edge": {"shift_eV": 0.003, "weight_kept_percent": 97, "on_the_dopant_percent": 1.4}, "free_holes": {"with_the_dopant": {"fermi_level_below_the_valence_edge_eV": 0.074, "fermi_level_below_the_conduction_edge_eV": 1.349, "absorption_edge's_rise_eV": 0.006, "optical_mass_in_electron_masses": 0.618, "unscreened_plasma_energy_eV": 0.71}, "undoped_in_a_uniform_background": {"gap_change_eV": 0.003, "fermi_level_below_the_valence_edge_eV": 0.08, "absorption_edge's_rise_eV": 0.152, "optical_mass_in_electron_masses": 0.593, "unscreened_plasma_energy_eV": 0.725}, "undoped_with_rigid_bands": {"fermi_level_below_the_valence_edge_eV": 0.08, "absorption_edge's_rise_eV": 0.148, "optical_mass_in_electron_masses": 0.591, "unscreened_plasma_energy_eV": 0.726, "states_at_the_fermi_level_per_eV_cm3": 4.3e+21}}, "band_at_the_fermi_surface": {"slope_over_the_undoped_band's": 0.96, "at_each_pair_of_k_points": [0.94, 0.96, 0.96, 0.96], "with_only_the_seven_nearest_put_down_to_the_array": 0.95, "with_the_array's_own_slowing": 0.95, "weight_kept_percent": 97, "on_the_dopant_percent": 1.4, "mostly_in_its_shell": "p", "on_the_replaced_atom_when_undoped_percent": 1.3}, "scattering_potential_for_holes_eV_ang3": 9.0}, "no_result": {"HSE06": "It wasn't run in this cell."}}, "run_times": ["PBEsol relaxation of a doped cell in VASP, 6 runs (64 atoms): 506 to 1,338 s each on 16 vCPUs (AMD EPYC, Intel Xeon).", "r²SCAN relaxation of a doped cell in VASP, 3 runs (64 to 128 atoms): 980 to 11,283 s each on 32 vCPUs (AMD EPYC).", "r²SCAN bands of the doped cell in VASP (128 atoms): 6,011 s on 32 vCPUs (AMD EPYC).", "r²SCAN bands of the undoped cell in VASP (128 atoms): 7,286 s on 32 vCPUs (AMD EPYC).", "r²SCAN bands of the undoped cell with carriers in a uniform background in VASP (128 atoms): 9,112 s on 32 vCPUs (AMD EPYC).", "TASK bands of the doped cell in VASP (128 atoms): 5,078 s on 32 vCPUs (Intel Xeon).", "TASK bands of the undoped cell in VASP (128 atoms): 7,139 s on 32 vCPUs (AMD EPYC).", "TASK bands of the undoped cell with carriers in a uniform background in VASP (128 atoms): 4,999 s on 32 vCPUs (Intel Xeon).", "LAK bands of the doped cell in VASP (128 atoms): 9,085 s on 32 vCPUs (AMD EPYC).", "LAK bands of the undoped cell in VASP (128 atoms): 4,730 s on 32 vCPUs (AMD EPYC).", "LAK bands of the undoped cell with carriers in a uniform background in VASP (128 atoms): 5,829 s on 32 vCPUs (AMD EPYC).", "r²SCAN stress of the doped cell in VASP (128 atoms): 13,040 s on 32 vCPUs (AMD EPYC).", "r²SCAN stress of the undoped cell in VASP (128 atoms): 6,207 s on 32 vCPUs (AMD EPYC)."]}